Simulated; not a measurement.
{"formula": "Ba2CuAu3Sb4", "space_group": "P-4m2", "property": "relaxed structure and formation energy", "method": {"name": "r²SCAN+rVV10", "program": "dft"}, "notes": ["A learned potential took the relaxation's first steps, and DFT finished it. No distortion of lower symmetry was looked for, except any that an order of spins or orbitals brings, so the crystal may be unstable against one.", "The values with spin–orbit coupling rest on a further run, with no atom moved. All the others leave it out.", "The hull is built from a list of measured and predicted phases of these elements, in the same method. Most of those were relaxed by a learned potential and then loosely by DFT, which in a few left the potential's cell as it was.", "In our tests the cohesive energies of 22 transition metals missed by 0.4 eV per atom on average, and a compound carries its elements' errors in proportion.", "The states at the Fermi level are averaged over about 0.1 eV.", "A label such as Au1 counts that element's sites, in the structure's order.", "The formation energy is relative to bcc Ba, fcc Cu, fcc Au and rhombohedral Sb.", "Our list of phases has no other structure of this formula, so none was compared."], "values": {"formation_energy_eV_per_atom": -0.625, "energy_above_hull_meV_per_atom": 28, "cohesive_energy_eV_per_atom": 3.75, "band_gap_eV": 0.0, "states_at_fermi_level_per_eV_per_atom": 0.33, "unenhanced_sommerfeld_coefficient_mJ_per_K2_per_mol_of_atoms": 0.78, "density_g_per_cm3": 9.14, "volume_Å3_per_atom": 25.74, "magnetic_order": "none", "formation_energy_with_spin_orbit_eV_per_atom": -0.629, "band_gap_with_spin_orbit_eV": 0.0, "states_at_fermi_level_with_spin_orbit_per_eV_per_atom": 0.34, "dimensions_of_bonding": 3, "is_polar": false, "nearest_neighbours_Å": {"Au–Sb": 2.71, "Cu–Sb": 2.76, "Ba–Cu": 3.58}, "neighbours": {"Ba": "2 Cu at 3.58 Å, 6 Au (2 at 3.58 and 4 at 3.68 Å) and 8 Sb (4 at 3.64 and 4 at 3.77 Å) [1 more Sb at 4.01 Å]", "Cu": "4 Sb at 2.76 Å, 4 Au at 3.41 Å and 4 Ba at 3.58 Å", "Au1": "4 Sb at 2.76 Å, 4 Cu at 3.41 Å and 4 Ba at 3.58 Å", "Au2": "5 Sb (1 at 2.71 and 4 at 2.83 Å) and 4 Ba at 3.68 Å", "Sb1 and Sb2": "4 Au at 2.83 Å, 4 Sb at 3.41 Å and 4 Ba at 3.77 Å [distorted cuboctahedron]", "Sb3": "3 Au (1 at 2.71 and 2 at 2.76 Å), 2 Cu at 2.76 Å and 4 Ba at 3.64 Å [1 more Ba at 4.01 Å]"}, "lowest_mixture_of_other_formulas": [{"formula": "BaAuSb", "space_group": "P6_3/mmc", "share_of_atoms": 0.6, "formation_energy_eV_per_atom": -1.061, "structure_is_from": "the Materials Project"}, {"formula": "AuSb2", "space_group": "Pa-3", "share_of_atoms": 0.3, "formation_energy_eV_per_atom": -0.055, "structure_is_from": "the Materials Project"}, {"formula": "Cu", "share_of_atoms": 0.1}], "energy_above_that_mixture_meV_per_atom": 28}, "structure": {"cell": {"a": 4.816, "c": 11.097}, "sites": [["Ba", "2g", 0, 0.5, 0.2391], ["Cu", "1a", 0, 0, 0], ["Au", "1b", 0.5, 0.5, 0], ["Au", "2g", 0, 0.5, 0.6341], ["Sb", "1c", 0.5, 0.5, 0.5], ["Sb", "1d", 0, 0, 0.5], ["Sb", "2g", 0, 0.5, 0.8779]], "relaxed_in": "r²SCAN+rVV10", "before_relaxation": {"source": "a calculated one from the Alexandria database", "space_group": "P-4m2", "cell": {"a": 4.885, "c": 11.29}, "sites": [["Ba", "2g", 0, 0.5, 0.239], ["Cu", "1a", 0, 0, 0], ["Au", "1b", 0.5, 0.5, 0], ["Au", "2g", 0, 0.5, 0.6351], ["Sb", "1c", 0.5, 0.5, 0.5], ["Sb", "1d", 0, 0, 0.5], ["Sb", "2g", 0, 0.5, 0.8786]]}}, "notes_on_the_results": {"notes": ["No lower state came from starting with parallel spins."], "on_the_method": {"known_error": "On compounds with a large volume per atom in our tests, it missed measured formation enthalpies by 0.06 eV per atom and volumes by 1.7% on average. Its competing phases and elements may have used any of our builds. Put on one zero, their energies agreed within 0.13 meV per atom in nine of ten, but about one magnetic run in fifty ended in another state."}}, "run_times": {"relaxation_and_ground_state": ["The learned potential PET-MAD, first guess at the structure, which DFT may not use (10 atoms): 13 s on 4 vCPUs (AMD EPYC).", "r²SCAN+rVV10 single point, 5 runs (10 atoms): from 15 s (128 k-points, light settings) to 30 s (384 k-points) on 4 vCPUs (AMD EPYC), summing to 1.8 min.", "r²SCAN+rVV10 relaxation (10 atoms, 144 k-points, 5 steps): 15 s on 16 vCPUs (AMD EPYC).", "r²SCAN+rVV10 single point with band energies (10 atoms, 192 k-points, bands at 101 k-points): 17 s on 16 vCPUs (AMD EPYC).", "r²SCAN+rVV10 single point with density of states (10 atoms, 72 k-points, 576-point k-mesh for the density of states): 17 s on 16 vCPUs (AMD EPYC).", "r²SCAN+rVV10+SOC single point with density of states (10 atoms, 72 k-points, 576-point k-mesh for the density of states): 44 s on 16 vCPUs (AMD EPYC).", "Together these used 33 vCPU-minutes."]}}